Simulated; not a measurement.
{"formula": "Sr2Rh2Cu", "space_group": "Immm", "property": "plasma frequency and Fermi velocity", "method": {"name": "r²SCAN", "program": "The DFT code and BoltzTraP2 26.3.1", "known_error": "In our tests on 28 metals, its plasma frequencies missed the measured ones by 13% in the median and were mostly too high, most of all in the magnets Fe and FeSn, at 1.7 and 2.6 times the measured."}, "notes": ["BoltzTraP2 interpolated the bands from 1960 irreducible k-points. The sums over the Fermi surface are at 300 K, without spin–orbit coupling. The plasma frequency is Drude's, unscreened. All electrons are taken to have one mean free path λ, which isn't calculated. Correlations that make electrons heavier are left out.", "These are the figures of the magnetic order that is given, and can change much with that order.", "The remaining notes are on the crystal's structure and ground state.", "r²SCAN can give a metal moments that are too large, or that the real one lacks, and can choose the wrong order."], "caution": "The crystal's structure or ground state is in some doubt; see the notes after the results.", "values": {"plasma_frequency_eV": 3.23, "rms_fermi_velocity_1e5_m_per_s": 4.63, "resistivity_times_mean_free_path_1e-16_ohm_m2": 25.2, "lowest_plasma_frequency_eV": 1.91, "highest_plasma_frequency_eV": 4.79, "resistivity_times_mean_free_path_along_best_axis_1e-16_ohm_m2": 12.8, "resistivity_times_mean_free_path_along_worst_axis_1e-16_ohm_m2": 58.5}, "structure": {"cell": {"a": 4.464, "b": 5.271, "c": 9.416}, "sites": [["Sr", "4i", 0, 0, 0.306], ["Rh", "4g", 0, 0.2536, 0], ["Cu", "2b", 0, 0.5, 0.5]], "relaxed_in": "r²SCAN", "starting_structure": "a calculated one from the Alexandria database"}, "ground_state": {"method": "r²SCAN", "program": "dft", "energy_above_hull_meV_per_atom": 20, "magnetic_order": "antiferromagnetic"}, "notes_on_the_results": {"notes": ["The plasma frequency is 4.79 eV along b, 2.19 along a and 1.91 along c, with a root mean square of 3.23. On their own k-mesh, these sums have 0.41 states per eV and atom at the Fermi level.", "The resistivity times λ is 12.8 × 10⁻¹⁶ Ω m² along b, 41.8 along a and 58.5 along c, with a harmonic mean of 25.2.", "The remaining notes are on the crystal's structure and ground state.", "The ground state leaves out spin–orbit coupling, which is strong on Rh, and can change or remove the moments, and with them the order and any gap."]}, "run_times": {"this_property": ["r²SCAN single point with band energies, 11 runs (10 atoms, 480 k-points, spin-polarised): from 38 s (bands at 112 k-points) to 64 s (bands at 490 k-points) on 16 vCPUs (AMD EPYC), summing to 9.7 min.", "BoltzTraP2, band interpolation and Boltzmann transport, 4 runs (10 atoms, 16 bands): from 7 s (112 irreducible k-points) to 22 s (1,960 irreducible k-points) on 4 vCPUs (AMD EPYC), summing to 49 s.", "Together these used 2.6 vCPU-hours."]}}